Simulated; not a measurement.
{"formula": "Mg3CrN3", "space_group": "P6_3/mmc", "property": "orbital make-up of the electronic states", "method": {"name": "r²SCAN, with Löwdin's projections of the states", "program": "our DFT code", "known_error": "In our tests on 61 crystals, our DFT code and VASP agreed within 0.05 eV on a centre and 1 point on a share nine times in ten, but another choice of orbitals often changes a share by 10 to 60% of itself, and typically moves a centre by 0.1 eV, or by 0.3 for an early metal's d and 0.7 for a metal's p."}, "notes": ["Our DFT code projects the states on free atoms' orbitals, made orthogonal by Löwdin's method, and our own script averages over energy, so counts and shares are approximate.", "A shell's centre is the mean energy of the middle 80% of its filled states, over all its element's atoms, and its marks are the means around their 10% and 90% points. Its count includes its share of the bonds, so a formally empty shell has one too.", "What a shell has below the lowest energy that is counted, as in the 2s bands of N, O and F, is left out, so its count can be short.", "Energies are from the valence-band top, and states are counted down to −12 eV. A shell may have gaps between its marks, so its centre is a mean and needn't be a level. Weight in a distant band can pull a mark far out, and the centre too.", "The shares of the highest filled and the lowest empty state are means over any states that are degenerate with them. Those within 0.3 eV can differ, since a flatter band nearby can outweigh that state.", "The rest of the states lies in shells that aren't named, such as most elements' outer s, or in no orbital, as between the atoms. Most metals' empty p shells aren't projected on, so their neighbours' counts and shares take in part of that weight.", "The remaining notes are on the crystal's structure and ground state.", "r²SCAN can choose the wrong magnetic order, or give one to a crystal that really has none."], "caution": "The crystal's structure or ground state is in some doubt; see the notes after the results.", "values": {"filled_shells": {"Cr 3d": {"electrons_per_atom": 4.6, "centre_eV": -3.12, "lower_mark_eV": -5.5, "upper_mark_eV": -0.2}, "N 2p": {"electrons_per_atom": 4.6, "centre_eV": -3.86, "lower_mark_eV": -5.6, "upper_mark_eV": -2.1}}, "shares_within_0.3_eV_of_the_valence_band_top_percent": {"Cr 3d": 61, "N 2p": 33, "the rest": 7}, "shares_within_0.3_eV_of_the_conduction_band_bottom_percent": {"Cr 3d": 68, "N 2p": 26, "the rest": 6}, "shares_of_the_highest_filled_state_percent": {"Cr 3d": 56, "N 2p": 39, "the rest": 5}, "shares_of_the_lowest_empty_state_percent": {"Cr 3d": 74, "N 2p": 20, "the rest": 7}}, "structure": {"cell": {"a": 6.851, "c": 4.348}, "sites": [["Mg", "6h", 0.8283, 0.6566, 0.25], ["Cr", "2c", "1/3", "2/3", 0.25], ["N", "6h", 0.184, 0.368, 0.25]], "relaxed_in": "r²SCAN", "starting_structure": "a calculated one from the Alexandria database"}, "ground_state": {"method": "r²SCAN", "program": "our DFT code", "energy_above_hull_meV_per_atom": 129, "magnetic_order": "antiferromagnetic"}, "notes_on_the_results": {"notes": ["The remaining notes are on the crystal's structure and ground state.", "Another structure of this formula, one built by analogy with a form of Ca₃CrN₃, in space group Cmcm, lies 41 meV per atom below the crystal.", "In its magnetic order, a distortion strains the crystal by up to 1.1% and shifts atoms by up to 0.05 Å, which is averaged out in the structure that is given.", "Without a U, the gap in r²SCAN of a compound with moments on an open d shell can be several times too narrow."]}, "run_times": {"this_property": ["Our DFT code, r²SCAN single point with density of states (28 atoms, 105 k-points, 520-point k-mesh for the density of states, spin-polarised): 77 s on 16 vCPUs (Intel Xeon)."]}}